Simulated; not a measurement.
{"formula": "Sr2GaSiP", "space_group": "P2_1/m", "property": "point defect", "of": {"defect": "Li on Sr's site", "site": ["Sr", "2e", 0.1842, 0.25, 0.4029]}, "method": {"name": "r²SCAN+rVV10 supercell at one k-point, searched from several starting structures in PBEsol, corrected for its size, and set against HSE06's band edges", "program": "VASP 6.6.1, with our DFT code for the band edges and the permittivity, and pydefect 0.10.1 for the correction", "known_error": "Twenty-four acceptors' levels were 0.26 eV from measured ones on average, and mostly too deep; formation energies were 0.5 eV off for Schottky and Frenkel pairs, nearly all in halides, and a like calculation of neutral oxygen vacancies was 0.8 eV off."}, "notes": ["Only the nearest neighbours are listed, so longer bonds may be left out."], "caution": "Some of these results are doubtful; see the notes after them.", "structure": {"cell": {"a": 7.446, "b": 4.199, "c": 9.317, "beta": 107.5}, "sites": [["Sr", "2e", 0.1842, 0.25, 0.4029], ["Sr", "2e", 0.231, 0.25, 0.964], ["Ga", "2e", 0.5024, 0.25, 0.7344], ["Si", "2e", 0.68, 0.25, 0.3004], ["P", "2e", 0.823, 0.25, 0.8232]], "relaxed_in": "r²SCAN+rVV10", "starting_structure": "a calculated one from the Alexandria database"}, "values": {"host_band_gap_eV": 0.44, "stable_charges": [0, -1], "transition_levels": [{"charges": "0/-1", "above_valence_band_eV": 0.01, "below_conduction_band_eV": 0.43, "kind": "shallow acceptor"}], "formation_energy_with_fermi_level_at_valence_band_top_eV": {"+1": 2.07, "0": 1.95, "-1": 1.96}, "formation_energy_with_fermi_level_in_mid_gap_eV": 1.74, "growth_for_these_energies": {"favours_the_defect": "most", "chemical_potentials_from_elements_at_0_K_eV": {"Li": -0.78, "Sr": -0.93}, "in_equilibrium_with": ["the phases into which the crystal would decompose, in its place", "solid Sr₃P₂ from the Materials Project", "solid SrGaSi from the Materials Project", "solid Sr₂Ga₃Si from OQMD", "solid Sr₄SiP₄ from the Materials Project", "solid LiSrP from the Materials Project"]}}, "ground_state": {"method": "r²SCAN+rVV10", "program": "our DFT code", "energy_above_hull_meV_per_atom": 102, "magnetic_order": "none"}, "notes_on_the_results": {"notes": ["Charges from +1 to −1 were calculated, in a supercell of 50 atoms whose images lie 10.9 Å apart. There, at one mean-value k-point, away from Γ, VASP relaxed ten defect structures with PBEsol, and then, with r²SCAN+rVV10, the best at each charge that the defect held. A relaxation stops, often at its first step in the second functional, once it is predicted to gain under 4 meV more in the first or 8 meV in the second, and that gain is counted. One that runs out of steps may have up to 50 meV left. The size correction (after Kumagai and Oba) uses a static permittivity of 17 to 26 by axis. Of two sites it is on the one that is lowest at a charge of −1, by 0.03 eV in PBEsol. Its other charges were started only there, and on another site its levels may differ.", "Aligned by the mean electrostatic potential, HSE06's valence-band top lies 0.21 eV below r²SCAN+rVV10's, and its conduction-band bottom 0.11 eV above r²SCAN+rVV10's, whose gap is 0.12 eV with the supercell's settings. Unless it is said below, a deep level stays put while those edges move, so its depth changes by that edge's shift.", "The level (0/−1) is shallow: no deeper state of its hole was found by a search that began in PBEsol, and a hydrogen-like model with a calculated band mass of 0.26 free-electron masses binds it by under 0.01 eV. No positive state was found to be stable in the gap (though the crossing (+1/−1) lies only 0.06 eV inside the valence band).", "At a charge of −1, it has 2 P at 2.53 Å and 1 Si at 3.74 Å, where Sr had 2 P at 2.96 Å, 1 Ga at 3.28 Å and 3 Si at 3.38 to 3.59 Å (of which 1 Ga is now 3.58 Å away and 2 Si are now 3.87 to 3.92 Å away), and lies 0.6 Å off the site.", "At a charge of +1 it or the atoms near it can rearrange, but the best such structure that was found misses being stable by 0.13 eV where it comes nearest: it has 2 P at 2.59 Å, 1 Ga at 2.93 Å and 3 Si at 3.01 to 3.59 Å, where Sr had 2 P at 2.96 Å, 1 Ga at 3.28 Å and 3 Si at 3.38 to 3.59 Å, and lies 0.6 Å off the site, and 2 P atoms have moved 1.0 to 1.1 Å towards the defect's site, and two P have formed a bond of 2.24 Å.", "These energies put the crystal 102 meV per atom above its competing phases of other formulas, so it is taken as level with them, which narrows the chemical potentials' range or fixes them.", "No growth is in equilibrium with so unstable a crystal. Its own atoms' chemical potentials are on average 0.10 eV higher than those that are used, and one element's may be many times that, which would shift the formation energies, but not the levels.", "The remaining notes are on the crystal's structure and ground state.", "In r²SCAN+rVV10, a gap as narrow as this crystal's is often half the real one, or less."]}, "run_times": {"this_property": ["Our DFT code, r²SCAN single point, 2 runs (10 atoms): 6 s (36 k-points) and 14 s (144 k-points) on 4 vCPUs (AMD EPYC).", "Our DFT code, r²SCAN single point with band energies (10 atoms, 90 k-points, bands at 157 k-points): 9 s on 16 vCPUs (AMD EPYC).", "Our DFT code, r²SCAN single point with band energies, 2 runs (10 atoms): 15 s (90 k-points, bands at 35 k-points) and 36 s (72 k-points, bands at 4 k-points) on 4 vCPUs.", "Our DFT code, HSE06 single point with band energies, 4 runs (10 atoms, 70 k-points): from 1.9 min (bands at 4 k-points) to 9.0 min (bands at 8 k-points) on 16 vCPUs, summing to 18 min.", "Our DFT code, r²SCAN DFPT Γ-point phonons, permittivity and Born charges with their ground state (10 atoms, 144 k-points, further k-points of its own for the field's response): 3.4 min on 16 vCPUs (AMD EPYC).", "pydefect, finite-size charge corrections, 13 runs: 2 to 4 s each on 4 vCPUs (AMD EPYC), summing to 28 s.", "Its runs, timed or not, include those on the perfect crystal, and any on an element, but not those behind its hull of competing phases."]}}